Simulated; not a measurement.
{"formula": "C14H10CuN4O6S2", "space_group": "P-1", "property": "orbital make-up of the electronic states", "method": {"name": "r²SCAN+rVV10, with Löwdin's projections of the states", "program": "our DFT code", "known_error": "In our tests on 61 crystals, our DFT code and VASP agreed within 0.05 eV on a centre and 1 point on a share nine times in ten, but another choice of orbitals often changes a share by 10 to 60% of itself, and typically moves a centre by 0.1 eV, or by 0.3 for an early metal's d and 0.7 for a metal's p."}, "notes": ["Our DFT code projects the states on free atoms' orbitals, made orthogonal by Löwdin's method, and our own script averages over energy, so counts and shares are approximate.", "A shell's centre is the mean energy of the middle 80% of its filled states, over all its element's atoms, and its marks are the means around their 10% and 90% points. Its count includes its share of the bonds, so a formally empty shell has one too.", "Energies are from the valence-band top, and states are counted down to −12 eV. A shell may have gaps between its marks, so its centre is a mean and needn't be a level. Weight in a distant band can pull a mark far out, and the centre too.", "The shares of the highest filled and the lowest empty state are means over any states that are degenerate with them. Those within 0.3 eV can differ, since a flatter band nearby can outweigh that state.", "The rest of the states lies in shells that aren't named, such as most elements' outer s, or in no orbital, as between the atoms. Most metals' empty p shells aren't projected on, so their neighbours' counts and shares take in part of that weight.", "The remaining notes are on the crystal's structure and ground state.", "r²SCAN binds monovalent Cu in oxides too weakly against divalent Cu and the metal, by about 0.1 eV for each Cu atom in our test against measurement. So it makes Cu₂O unstable against CuO and Cu, though the real one is stable.", "Without a U, the gap in r²SCAN+rVV10 of a compound with moments on an open d shell can be several times too narrow.", "r²SCAN+rVV10 can choose the wrong magnetic order, or give one to a crystal that really has none."], "caution": "Some of these results are doubtful; see the notes after them.", "values": {"filled_shells": {"Cu 3d": {"electrons_per_atom": 9.2, "centre_eV": -1.87, "lower_mark_eV": -4.4, "upper_mark_eV": -0.4}, "C 2p": {"electrons_per_atom": 2.7, "centre_eV": -5.45, "lower_mark_eV": -10.4, "upper_mark_eV": -1.4}, "O 2p": {"electrons_per_atom": 4.8, "centre_eV": -4.07, "lower_mark_eV": -8.1, "upper_mark_eV": -1.2}, "N 2p": {"electrons_per_atom": 3.2, "centre_eV": -4.55, "lower_mark_eV": -9.3, "upper_mark_eV": -1.2}, "H 1s": {"electrons_per_atom": 0.6, "centre_eV": -6.57, "lower_mark_eV": -10.2, "upper_mark_eV": -3.8}, "S 3p": {"electrons_per_atom": 3.5, "centre_eV": -3.84, "lower_mark_eV": -8.7, "upper_mark_eV": -0.9}}, "shares_within_0.3_eV_of_the_valence_band_top_percent": {"Cu 3d": 54, "O 2p": 24, "N 2p": 10, "C 2p": 3, "S 3p": 2, "the rest": 8}, "shares_within_0.3_eV_of_the_conduction_band_bottom_percent": {"Cu 3d": 65, "O 2p": 26, "C 2p": 2, "the rest": 6}, "shares_of_the_highest_filled_state_percent": {"Cu 3d": 59, "O 2p": 15, "N 2p": 14, "C 2p": 2, "S 3p": 2, "the rest": 8}, "shares_of_the_lowest_empty_state_percent": {"Cu 3d": 65, "O 2p": 26, "C 2p": 2, "the rest": 6}}, "structure": {"cell": {"a": 8.873, "b": 9.07, "c": 11.039, "alpha": 88.98, "beta": 70.5, "gamma": 78.76}, "sites": [["Cu", "2i", 0.0727, 0.2172, 0.0269], ["C", "2i", 0.1332, 0.0294, 0.2209], ["C", "2i", 0.1754, 0.8615, 0.3913], ["C", "2i", 0.1771, 0.6977, 0.0691], ["C", "2i", 0.2156, 0.5081, 0.2349], ["C", "2i", 0.2375, 0.9587, 0.2961], ["C", "2i", 0.2649, 0.7948, 0.469], ["C", "2i", 0.2721, 0.61, 0.1443], ["C", "2i", 0.3153, 0.4279, 0.2998], ["C", "2i", 0.3926, 0.9837, 0.2781], ["C", "2i", 0.4214, 0.8215, 0.4494], ["C", "2i", 0.4319, 0.6302, 0.1194], ["C", "2i", 0.4671, 0.453, 0.8184], ["C", "2i", 0.4843, 0.9147, 0.3532], ["C", "2i", 0.4742, 0.4449, 0.2735], ["O", "2i", 0.006, 0.001, 0.7491], ["O", "2i", 0.0349, 0.6757, 0.085], ["O", "2i", 0.0646, 0.6396, 0.8268], ["O", "2i", 0.1711, 0.0466, 0.8985], ["O", "2i", 0.1927, 0.1153, 0.1334], ["O", "2i", 0.2479, 0.7864, 0.9927], ["N", "2i", 0.0422, 0.6993, 0.5549], ["N", "2i", 0.1827, 0.7061, 0.5599], ["N", "2i", 0.2917, 0.3255, 0.9447], ["N", "2i", 0.3124, 0.4239, 0.8593], ["H", "2i", 0.1165, 0.6755, 0.7421], ["H", "2i", 0.0938, 0.4878, 0.2537], ["H", "2i", 0.1053, 0.0307, 0.8446], ["H", "2i", 0.1448, 0.555, 0.8415], ["H", "2i", 0.1951, 0.9489, 0.9364], ["H", "2i", 0.2653, 0.3496, 0.3698], ["H", "2i", 0.4437, 0.0573, 0.2037], ["H", "2i", 0.3936, 0.0654, 0.666], ["H", "2i", 0.446, 0.6181, 0.6795], ["H", "2i", 0.4914, 0.7689, 0.508], ["S", "2i", 0.0056, 0.1969, 0.5613], ["S", "2i", 0.4601, 0.2569, 0.9843]], "relaxed_in": "r²SCAN+rVV10", "starting_structure": "a measured one from the Crystallography Open Database"}, "ground_state": {"method": "r²SCAN+rVV10", "program": "our DFT code", "energy_above_hull_meV_per_atom": 263, "magnetic_order": "antiferromagnetic"}, "notes_on_the_results": {"notes": ["What a shell has below the lowest energy that is counted, as in the 2s bands of N, O and F, is left out, so its count can be short. That limit may run through a band here, so the marks and centres of C 2p and H 1s may depend on it.", "The remaining notes are on the crystal's structure and ground state.", "Its volume ends 7% smaller than in the measured structure from which it began. The calculation leaves out thermal and zero-point expansion."]}, "run_times": {"this_property": ["Our DFT code, r²SCAN+rVV10 single point with density of states (74 atoms, 3×3×3 k-mesh, 294-point k-mesh for the density of states, spin-polarised): 24 min on 16 vCPUs (AMD EPYC)."]}}